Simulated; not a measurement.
{"formula": "Pd5Cu6Zn", "space_group": "Immm", "property": "Bader charges", "method": {"name": "r²SCAN, with Bader's analysis of the density", "program": "our DFT code", "known_error": "In our tests on over 100 crystals, our DFT code's and VASP's mean charges of an element differed by 0.01 e in the median, and by about 0.3 e at most, in perchlorates, where our DFT code's match a calculation with all the electrons."}, "notes": ["Sites are numbered by element in the order of the structure's list, and are given only where an element's atoms differ by 0.05 e or more.", "A Bader charge is not an oxidation state: in a salt it's usually smaller, and in an alloy it also counts how the atoms share the space.", "Our own script averages the atoms' charges, and gives any maximum of the density on a bond between two like atoms of a non-metal or metalloid to those atoms.", "Electrons between the atoms, as in an electride, count as an atom's unless the density has a maximum there."], "structure": {"cell": {"a": 3.862, "b": 7.059, "c": 11.559}, "sites": [["Pd", "2a", 0, 0, 0], ["Pd", "4i", 0, 0, 0.3436], ["Pd", "4j", 0.5, 0, 0.1708], ["Cu", "4h", 0, 0.2571, 0.5], ["Cu", "8l", 0, 0.2472, 0.1669], ["Zn", "2d", 0.5, 0, 0.5]], "relaxed_in": "r²SCAN", "starting_structure": "a calculated one from the Alexandria database"}, "values": {"mean_charges_e": {"Pd": -0.32, "Cu": 0.19, "Zn": 0.42}, "charges_of_unlike_sites_e": {"Pd1": -0.29, "Pd2": -0.36, "Pd3": -0.28}, "mean_basin_volumes_Å3": {"Pd": 15.7, "Cu": 11.3, "Zn": 11.5}}, "ground_state": {"method": "r²SCAN", "program": "our DFT code", "energy_above_hull_meV_per_atom": 52, "magnetic_order": "none"}, "run_times": {"this_property": ["Our DFT code, r²SCAN single point with Bader charges (12 atoms, 540 k-points): 97 s on 4 vCPUs (Intel Xeon)."]}}